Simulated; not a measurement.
{"formula": "CsAgZnS2", "space_group": "Cmme", "property": "electric field gradients and quadrupole couplings", "method": {"name": "r²SCAN+rVV10", "program": "dft", "known_error": "In our tests on 74 crystals, 83 quadrupole couplings of various elements lay typically 10% from the measured ones, and within 25% four times in five, though small ones can be far off."}, "notes": ["The gradients are for atoms at rest. Vzz is the tensor's principal value of largest size. A coupling is the size of eQVzz/h, for the isotope's tabulated quadrupole moment Q (Stone, IAEA, INDC(NDS)-0833, 2021).", "The remaining notes are on the crystal's structure and ground state.", "r²SCAN+rVV10 puts Cu's and Ag's filled d levels too high, so such a compound's gap is typically 0.6 to 1.1 eV too narrow, and can close."], "values": {"sites": {"Cs": {"Vzz_1e21_V_per_m2": 2.24, "asymmetry": 0.68, "isotope": "133Cs", "quadrupole_coupling_size_MHz": 0.186, "highest_NQR_line_MHz": 0.038}, "Ag": {"Vzz_1e21_V_per_m2": -22.8, "asymmetry": 0.36}, "Zn": {"Vzz_1e21_V_per_m2": 1.52, "asymmetry": 0.19, "Vzz_axis": "along c", "isotope": "67Zn", "quadrupole_coupling_size_MHz": 4.47, "highest_NQR_line_MHz": 1.33}, "S": {"Vzz_1e21_V_per_m2": 2.97, "asymmetry": 0.08, "isotope": "33S", "quadrupole_coupling_size_MHz": 4.98, "highest_NQR_line_MHz": 2.49}}}, "structure": {"cell": {"a": 5.942, "b": 13.575, "c": 6.358}, "sites": [["Cs", "4g", 0, 0.25, 0.2377], ["Ag", "4c", 0, 0, 0], ["Zn", "4b", 0.25, 0, 0.5], ["S", "8m", 0, 0.1007, 0.6954]], "relaxed_in": "r²SCAN+rVV10", "starting_structure": "a calculated one, made by putting other elements into a structure from the Materials Project or the Crystallography Open Database and relaxing it with the learned potential PET-OMat"}, "ground_state": {"method": "r²SCAN+rVV10", "program": "dft", "energy_above_hull_meV_per_atom": 0, "magnetic_order": "none"}, "run_times": {"this_property": ["r²SCAN+rVV10 single point with electric field gradients (10 atoms, 160 k-points): 21 s on 4 vCPUs (Intel Xeon)."]}}